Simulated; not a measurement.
{"formula": "La3Mg2TaO9", "space_group": "P2_1/c", "property": "effective masses", "method": {"name": "r²SCAN without spin–orbit coupling or phonons, as the bare bands' conductivity masses, averaged over each edge's carriers at 300 K", "program": "The DFT code and BoltzTraP2 26.3.1"}, "notes": ["A carrier's mass is the harmonic mean over directions.", "The distance to the next band is the least at one k-point, among the states within 0.1 eV of the edge.", "Values are capped at 50 mₑ. A heavier mass is only rough, and the interpolation's noise can make it far too light.", "Coordinates of k are in the reciprocal axes of the conventional cell.", "The remaining notes are on the crystal's structure and ground state.", "In a wide-gap oxide of Ti, V, Nb, Ta, Mo or W, the gap in r²SCAN is typically 0 to 15% below the measured edge of absorption, by our tests."], "caution": "Some of these results are doubtful; see the notes after them.", "structure": {"cell": {"a": 7.974, "b": 5.685, "c": 18.591, "beta": 115.35}, "sites": [["La", "4e", 0.0808, 0.0324, 0.8404], ["La", "4e", 0.2338, 0.5467, 0.0034], ["La", "4e", 0.3909, 0.0415, 0.1551], ["Mg", "2a", 0, 0, 0], ["Mg", "2b", 0.5, 0, 0], ["Mg", "4e", 0.1692, 0.5048, 0.1698], ["Ta", "4e", 0.334, 0.5, 0.8325], ["O", "4e", 0.1139, 0.2031, 0.5717], ["O", "4e", 0.1194, 0.0216, 0.3606], ["O", "4e", 0.1359, 0.7048, 0.6002], ["O", "4e", 0.1957, 0.2034, 0.2384], ["O", "4e", 0.2178, 0.7175, 0.2677], ["O", "4e", 0.2288, 0.5309, 0.4757], ["O", "4e", 0.4416, 0.2155, 0.8993], ["O", "4e", 0.4567, 0.0177, 0.6982], ["O", "4e", 0.4763, 0.7008, 0.9261]], "relaxed_in": "r²SCAN", "starting_structure": "a calculated one from the Materials Project"}, "values": {"electron_mass_mₑ": 5.8, "electron_masses_by_direction_mₑ": {"along b": 2.3, "along a": 18, "normal to the ab plane": "over 50"}, "electron_density_of_states_mass_mₑ": 8.2, "effective_density_of_conduction_states_at_300_K_per_cm3": 5.9e+20, "conduction_bottom_at": "near k = (0.27, 0, −0.15)", "distance_to_the_next_conduction_band_eV": 0.0, "hole_mass_mₑ": 2.8, "hole_masses_by_direction_mₑ": {"along b": 1.0, "at 6° from a": 21, "at 6° from the normal to the ab plane": "over 50"}, "hole_density_of_states_mass_mₑ": 4.9, "effective_density_of_valence_states_at_300_K_per_cm3": 2.7e+20, "valence_top_at": "Γ", "distance_to_the_next_valence_band_eV": 0.0}, "ground_state": {"method": "r²SCAN", "program": "dft", "energy_above_hull_meV_per_atom": 0, "magnetic_order": "none"}, "notes_on_the_results": {"notes": ["The conduction band comes within 0.02 eV of its bottom at Γ too.", "Electrons, whose edge lies at a point near k = (0.27, 0, −0.15): 2.26 mₑ along b, 17.6 along a and 65 normal to the ab plane, with a harmonic mean of 5.82. Their band comes within 0.02 eV of that edge at Γ, where the gap counts as direct. Their density-of-states mass, with all bands and valleys, is 8.17 mₑ. At the edge's own wavevector, the next band lies 0.02 eV higher. Among the states within 0.1 eV of the edge, that vertical distance falls to zero.", "Holes, whose edge lies at Γ: 1.00 mₑ along b, 21.3 at 6° from a and 110 at 6° from the normal to the ab plane, with a harmonic mean of 2.84. Their density-of-states mass, with all bands and valleys, is 4.89 mₑ. At the edge's own wavevector, the next band lies 0.02 eV lower. Among the states within 0.1 eV of the edge, that vertical distance falls to zero.", "HSE06 puts the conduction bottom at zone-boundary point k = (0.5, 0, 0), so the electrons' masses may differ from these."], "on_the_method": {"known_error": "We have no test on bands as narrow as its electrons', whose masses depend strongly on the functional, and whose real carriers often hop as small polarons, while in our tests the holes' masses of nine semiconductors were 13% off HSE06's."}}, "run_times": {"this_property": ["r²SCAN single point with band energies, 6 runs (60 atoms, 12 k-points): from 11 s (bands at 1 k-point) to 2.3 min (bands at 320 k-points) on 16 vCPUs, summing to 8.0 min.", "BoltzTraP2, band interpolation and Boltzmann transport (60 atoms, 20 bands, 414 irreducible k-points): 6 s on 4 vCPUs (Intel Xeon).", "Together these used 2.1 vCPU-hours."]}}